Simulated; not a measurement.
{"formula": "KCrSnS4", "space_group": "Pm", "property": "electric field gradients and quadrupole couplings", "method": {"name": "r²SCAN", "program": "dft", "known_error": "In our tests on 74 crystals, none a known magnet or with a U, 83 quadrupole couplings lay typically 10% from the measured ones, but small ones can be far off, and in four salts with nearly degenerate d orbitals Fe's Mössbauer splittings were mostly 1.6 to 3 times too large."}, "notes": ["The gradients are for atoms at rest. Vzz is the tensor's principal value of largest size. A coupling is the size of eQVzz/h, for the isotope's tabulated quadrupole moment Q (Stone, IAEA, INDC(NDS)-0833, 2021). A site's number counts its element's sites in the structure's order.", "Spin–orbit coupling is left out, which can move the gradients at and beside Sn. In our tests it moved some heavy elements' by next to nothing, and Bi's in Bi₂Se₃ by over half.", "The gradients are those of the magnetic state, whose order, uneven filling of the orbitals or slight distortion can give a site a gradient or an asymmetry that the structure's symmetry forbids. Where it makes a site's atoms differ, the largest is given. An NQR line leaves out the hyperfine field of that order, which would split it.", "The remaining notes are on the crystal's structure and ground state.", "r²SCAN can choose the wrong magnetic order, or give one to a crystal that really has none."], "caution": "Some of these results are doubtful; see the notes after them.", "structure": {"cell": {"a": 6.221, "b": 3.659, "c": 7.88, "beta": 105.92}, "sites": [["K", "1a", 0, 0, 0], ["Cr", "1a", 0.14, 0, 0.5072], ["Sn", "1b", 0.64, 0.5, 0.5019], ["S", "1a", 0.5266, 0, 0.6893], ["S", "1a", 0.7568, 0, 0.3177], ["S", "1b", 0.0482, 0.5, 0.682], ["S", "1b", 0.2303, 0.5, 0.3305]], "relaxed_in": "r²SCAN", "starting_structure": "a calculated one from the Materials Project"}, "values": {"sites": {"K": {"Vzz_1e21_V_per_m2": -2.47, "asymmetry": 0.4, "Vzz_axis": "at 39° to its shortest bond (to S)", "isotope": "39K", "quadrupole_coupling_size_MHz": 3.6, "highest_NQR_line_MHz": 1.84}, "Cr": {"Vzz_1e21_V_per_m2": 0.56, "asymmetry": 0.71, "isotope": "53Cr", "quadrupole_coupling_size_MHz": 2.04, "highest_NQR_line_MHz": 1.1}, "Sn": {"Vzz_1e21_V_per_m2": -1.59, "asymmetry": 0.67}, "S1": {"Vzz_1e21_V_per_m2": -4.77, "asymmetry": 0.48, "isotope": "33S", "quadrupole_coupling_size_MHz": 8.0, "highest_NQR_line_MHz": 4.15}, "S2": {"Vzz_1e21_V_per_m2": -4.72, "asymmetry": 0.56, "isotope": "33S", "quadrupole_coupling_size_MHz": 7.92, "highest_NQR_line_MHz": 4.17}, "S3": {"Vzz_1e21_V_per_m2": 4.55, "asymmetry": 0.83, "isotope": "33S", "quadrupole_coupling_size_MHz": 7.64, "highest_NQR_line_MHz": 4.24}, "S4": {"Vzz_1e21_V_per_m2": 4.73, "asymmetry": 0.85, "isotope": "33S", "quadrupole_coupling_size_MHz": 7.94, "highest_NQR_line_MHz": 4.43}}}, "ground_state": {"method": "r²SCAN", "program": "dft", "energy_above_hull_meV_per_atom": 17, "magnetic_order": "antiferromagnetic"}, "notes_on_the_results": {"notes": ["Where the asymmetry is near 1, Vzz's sign and axis say little.", "The remaining notes are on the crystal's structure and ground state.", "The crystal lies 17 meV per atom above another structure of this formula, one from our own calculations in space group P2_1/m.", "Without a U, the gap in r²SCAN of a compound with moments on an open d shell can be several times too narrow."]}, "run_times": {"this_property": ["r²SCAN single point with electric field gradients (28 atoms, 60 k-points, spin-polarised): 23 s on 16 vCPUs (AMD EPYC)."]}}